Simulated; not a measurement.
{"material": "TiTe on GaN(000-1)", "family": "contacts to nitride semiconductors", "design": {"semiconductor": "GaN", "face": "(000-1)", "contact": "TiTe"}, "name": "TiTe on GaN(000-1)", "semiconductor": "GaN", "semiconductor_face": "(000-1)", "contact": "TiTe", "contact_structure": "relaxed from COD 1539681", "contact_space_group": "P6_3/mmc", "spin": "none, so any magnetic order is left out", "terminating_element": null, "segregated_element": null, "method": "Periodic cells of alternating semiconductor and contact, each with two interfaces and its own orientation of the contact, which takes the strain. The learned potential PET-MAD chose each cell's endings and arrangement. Our DFT code then relaxed all but the semiconductor's middle in r²SCAN (PAW, 480 eV). A barrier joins r²SCAN's Fermi level to the bulk's HSE06 band edges through the electrostatic potential in that middle, with spin–orbit coupling in the valence edge. It is the named face's, and the interface energy is the mean of that face's and the opposite one's. The interface energy is against the bulk semiconductor and the strained contact, whose strain energy is the learned potential's, at the chemical potentials given, which are in the middle of any range that is left free, and against the pure element for any added atoms. That with no reservoir has each cell at the potentials that favour it least, of those that the two crystals allow. A relaxation has settled once its forces are under 0.12 eV/Å and the next step promises under 0.03 eV, or once they are under 0.35 eV/Å and two steps have gained under 0.03 eV.", "check_against_measurements": {"summary": "This method failed its comparison with measurements on such contacts. Against published electron barriers of 13 contacts on GaN and AlN, it was 1.16 eV off (root mean square), though studies of n-type and p-type layers differ by more than that among themselves. Within one study, the difference between two contacts was 1.00 eV off, which is worse than the 0.42 eV of predicting none. AlGaN₂, BN, most compounds and interface energies are unchecked. That comparison came before the search was made to favour stoichiometric faces, and a rerun of most of its cases was still worse than predicting none. The calculated gaps of GaN and AlN are 3.15 and 5.61 eV, against a measured 3.43 (Liu et al., MRS Proceedings) and 6.02 (Physical Review B 82, 075208, 2010). So these values are this method's, and aren't known to be a real contact's.", "properties": {}}, "notes": ["on this polar face the barrier is rough, as the potential's slope in the semiconductor's middle is followed in a straight line to the face", "every interface is clean and at 0 K; the search lets the outer 3 to 4 Å of each crystal mix, which for a reactive metal can take up most or all of the contact, as that may be only 11 Å thick", "the search is short and can miss the lowest arrangement, and the barriers have no image lowering or band bending", "the k-mesh is shifted to leave out the zone's centre, so states at a band's very edge aren't sampled; a negative barrier means that the Fermi level lies in the band, and its size is rough", "VASP supplied the band edges' small steps from the k-mesh to the true extrema, and the spin–orbit shift", "in choosing the cells, any more or less N than a stoichiometric face has was priced at whichever end of the semiconductor's range of chemical potentials favours it least", "the search could add or remove outer atoms, so the element that meets the contact needn't be the one that usually ends this face"], "caution": "Some of these results are doubtful; see the notes after them.", "electron_barrier_eV": 1.16, "hole_barrier_eV": 1.99, "hse06_band_gap_eV": 3.15, "interface_energy_J_per_m2": -0.51, "interface_energy_with_no_reservoir_J_per_m2": 0.4, "values_are": "means over the cells", "cells_without_a_result": 0, "barrier_standard_error_eV": 0.27, "barrier_standard_error_is": "from the 0.27 eV by which such a contact's cells usually scatter", "chemical_potentials_against_the_elements_eV": {"Ga": -0.65, "N": -0.65, "Ti": -0.69, "Te": -0.69}, "cells": [{"contact_face": "(0001)", "contact_strains_percent": [-0.7, -0.7], "area_angstrom2": 35.2, "formula": "Ga36N40Te12Ti14", "electron_barrier_eV": 1.16, "hole_barrier_eV": 1.99, "interface_energy_J_per_m2": -0.51, "rough_electron_barrier_at_the_opposite_face_eV": -0.13, "k_mesh": [6, 6, 1], "largest_force_eV_per_angstrom": 0.034, "relaxation_settled": true, "thickest_mixed_layer_angstrom": 0.0, "contact_atoms": 26, "contact_atoms_over_3.6_angstrom_from_the_semiconductors": 16, "structure_from_the_learned_potential": {"lattice_angstrom": [[6.377, 0.0, 0.0], [3.188, 5.523, 0.0], [2.132, 1.853, 40.483]], "species": ["Te", "Te", "Te", "Ti", "Ti", "Ti", "Ti", "N", "N", "N", "N", "N", "Ga", "Ga", "Ga", "Ga", "N", "N", "N", "Ga", "Ga", "Ga", "N", "N", "N", "Ga", "N", "Ga", "Ga", "Ga", "Ga", "N", "N", "N", "N", "Ga", "Ga", "Ga", "Ga", "N", "N", "N", "N", "Ga", "Ga", "Ga", "Ga", "N", "N", "N", "N", "Ga", "Ga", "Ga", "Ga", "N", "N", "N", "N", "Ga", "Ga", "Ga", "Ga", "N", "N", "N", "N", "Ga", "Ga", "Ga", "Ga", "N", "N", "N", "N", "Ga", "Ga", "Ga", "Ga", "N", "N", "N", "N", "Ti", "Te", "Te", "Te", "Ti", "Ti", "Ti", "Te", "Te", "Te", "Ti", "Ti", "Ti", "Te", "Te", "Te", "Ti", "Ti", "Ti"], "cartesian_positions_angstrom": [[3.19, 3.673, -15.918], [3.187, -0.01, -15.772], [6.381, 1.835, -15.726], [6.399, 3.682, -13.451], [1.589, 0.893, -13.453], [4.768, 0.93, -13.456], [3.189, 3.676, -13.231], [4.818, 2.754, -12.649], [7.954, 2.724, -12.65], [6.362, 0.023, -12.65], [3.191, -0.007, -12.622], [3.189, 3.677, -10.085], [3.19, -0.004, -10.658], [4.798, 2.753, -10.647], [6.375, 0.01, -10.648], [7.962, 2.747, -10.648], [4.781, 0.918, -10.054], [6.38, 3.678, -10.055], [1.595, 0.913, -10.054], [4.782, 0.917, -8.071], [6.378, 3.679, -8.072], [1.595, 0.916, -8.072], [6.376, -0.006, -7.473], [7.973, 2.758, -7.474], [4.781, 2.759, -7.474], [3.189, 3.678, -8.08], [3.189, -0.004, -7.47], [0.001, -0.002, -5.496], [1.596, 2.76, -5.496], [3.189, -0.001, -5.494], [4.783, 2.761, -5.496], [4.783, 0.919, -4.883], [6.377, 3.68, -4.883], [1.594, 0.919, -4.883], [3.189, 3.68, -4.882], [4.783, 0.92, -2.917], [6.377, 3.682, -2.917], [1.594, 0.92, -2.917], [3.188, 3.682, -2.917], [0.0, 0.0, -2.277], [1.594, 2.761, -2.277], [3.188, 0.0, -2.277], [4.783, 2.761, -2.277], [0.0, 0.0, -0.32], [1.594, 2.761, -0.32], [3.188, 0.0, -0.32], [4.783, 2.761, -0.32], [4.783, 0.92, 0.32], [6.377, 3.682, 0.32], [1.594, 0.92, 0.32], [3.188, 3.682, 0.32], [4.783, 0.92, 2.277], [6.377, 3.682, 2.277], [1.594, 0.92, 2.277], [3.188, 3.682, 2.277], [0.0, 0.0, 2.917], [1.594, 2.761, 2.917], [3.188, 0.0, 2.917], [4.783, 2.761, 2.917], [0.001, 0.003, 4.857], [1.599, 2.761, 4.867], [3.19, 0.008, 4.867], [4.779, 2.762, 4.867], [4.793, 0.918, 5.522], [6.377, 3.684, 5.482], [1.586, 0.916, 5.522], [3.188, 3.695, 5.521], [6.377, 3.685, 7.408], [4.803, 0.916, 7.471], [1.577, 0.911, 7.47], [3.186, 3.708, 7.47], [3.192, 0.003, 8.05], [1.592, 2.761, 8.051], [4.78, 2.768, 8.051], [0.0, 0.004, 8.255], [6.387, 5.418, 9.96], [7.871, 2.813, 9.962], [4.874, 2.83, 9.962], [0.002, 0.005, 10.288], [6.378, 3.687, 10.626], [4.68, 1.008, 10.762], [3.168, 3.556, 10.765], [1.72, 0.974, 10.764], [3.19, 1.846, 11.765], [7.442, 1.874, 13.949], [7.426, 5.508, 13.949], [4.287, 3.675, 13.949], [6.384, 3.687, 15.689], [3.195, 5.525, 15.637], [3.195, 1.843, 15.684], [5.328, 1.837, 17.502], [2.138, 3.693, 17.501], [5.313, 5.525, 17.504], [6.39, 3.685, 19.298], [3.193, 5.523, 19.305], [3.197, 1.848, 19.298], [4.274, 3.689, 21.089], [7.436, 5.533, 21.09], [1.071, 1.833, 21.086], [6.434, 3.662, 22.884], [3.158, 5.497, 22.877], [3.188, 1.898, 22.88]]}, "structure_relaxed_in_r2scan": {"lattice_angstrom": [[6.377, 0.0, 0.0], [3.188, 5.523, 0.0], [2.124, 1.826, 40.503]], "species": ["Te", "Te", "Te", "Ti", "Ti", "Ti", "Ti", "N", "N", "N", "N", "N", "Ga", "Ga", "Ga", "Ga", "N", "N", "N", "Ga", "Ga", "Ga", "N", "N", "N", "Ga", "N", "Ga", "Ga", "Ga", "Ga", "N", "N", "N", "N", "Ga", "Ga", "Ga", "Ga", "N", "N", "N", "N", "Ga", "Ga", "Ga", "Ga", "N", "N", "N", "N", "Ga", "Ga", "Ga", "Ga", "N", "N", "N", "N", "Ga", "Ga", "Ga", "Ga", "N", "N", "N", "N", "Ga", "Ga", "Ga", "Ga", "N", "N", "N", "N", "Ga", "Ga", "Ga", "Ga", "N", "N", "N", "N", "Ti", "Te", "Te", "Te", "Ti", "Ti", "Ti", "Te", "Te", "Te", "Ti", "Ti", "Ti", "Te", "Te", "Te", "Ti", "Ti", "Ti"], "cartesian_positions_angstrom": [[3.195, 3.692, -16.016], [3.215, 0.012, -15.769], [6.381, 1.851, -15.766], [6.374, 3.687, -13.458], [1.574, 0.87, -13.478], [4.704, 0.905, -13.446], [3.158, 3.67, -13.287], [4.81, 2.768, -12.669], [7.942, 2.715, -12.663], [6.36, 0.024, -12.67], [3.178, -0.004, -12.597], [3.191, 3.684, -10.093], [3.189, 0.001, -10.669], [4.801, 2.76, -10.698], [6.379, 0.018, -10.699], [7.96, 2.75, -10.696], [4.788, 0.927, -10.052], [6.383, 3.68, -10.046], [1.593, 0.921, -10.045], [4.784, 0.922, -8.092], [6.379, 3.68, -8.089], [1.593, 0.92, -8.089], [6.376, -0.004, -7.468], [7.976, 2.763, -7.467], [4.78, 2.764, -7.468], [3.189, 3.682, -8.111], [3.19, 0.001, -7.465], [0.003, -0.0, -5.506], [1.599, 2.764, -5.506], [3.192, 0.002, -5.505], [4.784, 2.764, -5.506], [4.786, 0.923, -4.878], [6.38, 3.683, -4.878], [1.597, 0.922, -4.878], [3.192, 3.684, -4.876], [4.783, 0.92, -2.917], [6.377, 3.682, -2.917], [1.594, 0.92, -2.917], [3.188, 3.682, -2.917], [0.0, 0.0, -2.277], [1.594, 2.761, -2.277], [3.188, 0.0, -2.277], [4.783, 2.761, -2.277], [0.0, 0.0, -0.32], [1.594, 2.761, -0.32], [3.188, 0.0, -0.32], [4.783, 2.761, -0.32], [4.783, 0.92, 0.32], [6.377, 3.682, 0.32], [1.594, 0.92, 0.32], [3.188, 3.682, 0.32], [4.783, 0.92, 2.277], [6.377, 3.682, 2.277], [1.594, 0.92, 2.277], [3.188, 3.682, 2.277], [0.0, 0.0, 2.917], [1.594, 2.761, 2.917], [3.188, 0.0, 2.917], [4.783, 2.761, 2.917], [0.002, 0.003, 4.867], [1.599, 2.761, 4.88], [3.191, 0.007, 4.881], [4.78, 2.762, 4.881], [4.794, 0.919, 5.512], [6.379, 3.684, 5.481], [1.587, 0.917, 5.512], [3.189, 3.695, 5.512], [6.376, 3.684, 7.427], [4.804, 0.913, 7.481], [1.574, 0.908, 7.481], [3.184, 3.708, 7.481], [3.191, 0.006, 8.039], [1.594, 2.758, 8.04], [4.776, 2.765, 8.038], [-0.001, 0.003, 8.241], [6.384, 5.425, 9.974], [7.881, 2.81, 9.976], [4.863, 2.824, 9.973], [0.003, 0.005, 10.327], [6.375, 3.684, 10.607], [4.678, 1.004, 10.745], [3.167, 3.558, 10.746], [1.72, 0.974, 10.745], [3.192, 1.843, 11.81], [7.458, 1.856, 13.9], [7.43, 5.508, 13.89], [4.288, 3.661, 13.898], [6.41, 3.678, 15.641], [3.189, 5.501, 15.599], [3.213, 1.817, 15.642], [5.329, 1.835, 17.469], [2.142, 3.688, 17.469], [5.318, 5.521, 17.473], [6.391, 3.663, 19.27], [3.2, 5.524, 19.267], [3.2, 1.851, 19.27], [4.271, 3.691, 21.066], [7.436, 5.525, 21.054], [1.086, 1.821, 21.072], [6.441, 3.646, 22.865], [3.114, 5.501, 22.872], [3.236, 1.9, 22.885]]}}], "notes_on_the_results": {"notes": ["in cell 1 the two interfaces together hold much more N than the semiconductor's formula gives, as the search could add and remove atoms; a real contact with less N to draw on could have another barrier", "a negative interface energy may mean that the two crystals gain by reacting, or may come from where a free chemical potential was put in its range. The barrier is that of the arrangements found, and another search could give a different one", "the search could add or remove atoms at the chemical potentials given, as if from a reservoir, and the interface energy includes what that gained; had the two crystals been their only source, with pure elements left over, the same cells would give 0.40 J/m², or less if those elements reacted in turn"]}, "run_times": ["structure search with the learned potential PET-MAD (102 atoms): 871 s on 16 vCPUs (AMD EPYC).", "r²SCAN relaxation in our DFT code (102 atoms): 126 s on 16 vCPUs (AMD EPYC).", "r²SCAN single point in our DFT code (102 atoms): 677 s on 16 vCPUs (AMD EPYC)."]}